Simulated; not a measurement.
{"formula": "ZnSO4", "space_group": "F-43m", "property": "surface energy and band edges", "of": {"face": "(2 1 0)", "terminations": ["O, with Zn at 0.26 Å and O at 0.76 Å beneath it as cut", "O, with O at 0.76 Å beneath it as cut"]}, "method": {"name": "r²SCAN on a slab", "program": "dft"}, "notes": ["The cut isn't flat, but goes round some atoms.", "The cut breaks 5.9 Zn–O (1.91 Å) bonds per nm², for the two new faces together.", "The slab's two sides differ, so its energy and stress are their means, and any pair of numbers is in the order of the terminations.", "The slab is bare and stoichiometric. A learned potential (PET-OMat) chose its cut.", "The remaining notes are on the crystal's structure and ground state.", "A real form can lie above another if it is made at high pressure or temperature. DFT can also misrank two forms, as r²SCAN puts rutile above anatase, and hcp Co above bcc.", "The gap in r²SCAN is typically 20 to 30% too narrow, by our tests."], "caution": "Some of these results are doubtful; see the notes after them.", "structure": {"cell": {"a": 7.789}, "sites": [["Zn", "4a", 0, 0, 0], ["S", "4c", 0.25, 0.25, 0.25], ["O", "16e", 0.1414, 0.1414, 0.1414]], "relaxed_in": "r²SCAN", "starting_structure": "a calculated one from the Materials Project", "slab": {"atoms": 54, "thickness_A": 15.7, "surface_cell": {"a": 7.79, "b": 9.54, "gamma": 114.1}}}, "values": {"mean_surface_energy_J_per_m2": null, "ionisation_energy_eV": null, "electron_affinity_eV": null}, "ground_state": {"method": "r²SCAN", "program": "dft", "energy_above_hull_meV_per_atom": 97, "magnetic_order": "none"}, "notes_on_the_results": {"notes": ["As cut, the slab has an electric field inside, from a polar cut or from charge that passes between its sides, and it wasn't relaxed. Another termination of this face needn't have one. Such a field tilts a slab's levels, and makes its energy depend on its thickness. So its figures are unreliable, and none is given as a value.", "The remaining notes are on the crystal's structure and ground state.", "The crystal lies 97 meV per atom above another structure of this formula, one built by analogy with a form of MgSO₄, in space group Cmcm.", "Another structure of this formula, a measured one (COD 9009831) in space group Pnma, lies 94 meV per atom below the crystal."], "on_the_method": {"known_error": "None applies, since it gives no value."}}, "run_times": {"this_property": ["The learned potential PET-OMat, first guess at the structure, which DFT may not use (6 atoms): 11 s on 4 vCPUs (AMD EPYC).", "The learned potential PET-OMat, screening and relaxations of candidate slabs, 2 runs (at most 128 atoms): 3.9 min (1 face) and 7.1 min (7 faces) on 16 vCPUs (AMD EPYC).", "r²SCAN single point, 7 runs: from 20 s (6 atoms, 1,596 k-points) to 3.2 min (54 atoms, 42 k-points, cell with vacuum) on 16 vCPUs (AMD EPYC), summing to 9.7 min.", "r²SCAN single point (6 atoms, 126 k-points): 7 s on 4 vCPUs (AMD EPYC).", "r²SCAN relaxation in a fixed cell, 3 runs (cell with vacuum): from 59 s (36 atoms, 20 k-points, 5 steps) to 5.0 min (54 atoms, 20 k-points, 22 steps) on 16 vCPUs (AMD EPYC), summing to 7.4 min.", "r²SCAN single point with band energies (54 atoms, 42 k-points, bands at 17 k-points, cell with vacuum): 2.0 min on 16 vCPUs (AMD EPYC).", "r²SCAN single point with band energies (6 atoms, 4×4×4 k-mesh, bands at 1 k-point): 5 s on 4 vCPUs (AMD EPYC).", "HSE06 single point (6 atoms, 4×4×4 k-mesh): 6 s on 16 vCPUs (AMD EPYC).", "Together these used 8.1 vCPU-hours.", "These runs were for 2 cuts of its faces together."]}}